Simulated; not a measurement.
{"formula": "Tb3Cu3Sb4", "space_group": "I-43d", "property": "surface energy and band edges", "of": {"face": "(1 1 0)", "terminations": ["TbCu, with Sb at 0.63 Å beneath it as cut", "Sb, with TbCu at 0.22 Å beneath it as cut"]}, "method": {"name": "r²SCAN on a slab", "program": "our DFT code"}, "notes": ["The cut breaks 18.6 Tb–Sb (3.26 to 3.36 Å) and 6.2 Cu–Sb (2.65 Å) bonds per nm², besides 9.3 Tb–Cu (2.93 Å) contacts, for the two new faces together.", "The slab's two sides differ, so its energy and stress are their means, and any pair of numbers is in the order of the terminations.", "The slab is bare and stoichiometric. A learned potential (PET-OMat) chose its cut.", "The values leave out spin–orbit coupling.", "The remaining notes are on the crystal's structure and ground state.", "Tb is calculated as trivalent, with its 4f electrons held in the core, so their moment and levels are left out. Its PAW file is pslibrary's, regenerated with an added f projector that was set by agreement with VASP.", "With spin–orbit coupling a gap in r²SCAN is usually too narrow, so it needn't be nearer the real one than the gap without.", "The ground state's values with spin–orbit coupling are our DFT code's without it, plus the changes that VASP finds in r²SCAN, since our DFT code can't add it with our PAW files that hold 4f electrons in the core."], "caution": "Some of these results are doubtful; see the notes after them.", "values": {"mean_surface_energy_J_per_m2": null, "ionisation_energy_eV": null, "electron_affinity_eV": null}, "structure": {"cell": {"a": 9.564}, "sites": [["Tb", "12a", 0.375, 0, 0.25], ["Cu", "12b", 0.875, 0, 0.25], ["Sb", "16c", 0.0787, 0.0787, 0.0787]], "relaxed_in": "r²SCAN", "starting_structure": "a calculated one from the Materials Project", "slab": {"atoms": 60, "thickness_A": 20.3, "surface_cell": {"a": 8.28, "b": 8.28, "gamma": 109.5}}}, "ground_state": {"method": "r²SCAN", "program": "our DFT code", "energy_above_hull_meV_per_atom": 0, "magnetic_order_without_4f_moments": "none"}, "notes_on_the_results": {"notes": ["As cut, the slab has an electric field inside, from a polar cut or from charge that passes between its sides, and it wasn't relaxed. Another termination of this face needn't have one. Such a field tilts a slab's levels, and makes its energy depend on its thickness. So its figures are unreliable, and none is given as a value.", "The remaining notes are on the crystal's structure and ground state.", "The ground state's band edges weren't searched for again with spin–orbit coupling, so its gap with that may be too wide.", "Without spin–orbit coupling, a narrow gap in r²SCAN of a compound of Sb, Te, Hg or Tl can be too wide as well as too narrow."], "on_the_method": {"known_error": "None applies, since it gives no value."}}, "run_times": {"this_property": ["The learned potential PET-OMat, first guess at the structure, which DFT may not use (20 atoms): 7 s on 4 vCPUs (Intel Xeon).", "The learned potential PET-OMat, screening and relaxations of candidate slabs, 3 runs (at most 128 atoms): from 71 s (1 face) to 2.9 min (7 faces) on 16 vCPUs (Intel Xeon), summing to 5.4 min.", "Our DFT code, r²SCAN single point, 28 runs: from 30 s (60 atoms, 9 k-points, cell with vacuum) to 20 min (100 atoms, 28 k-points, cell with vacuum) on 16 vCPUs, summing to 2.5 h.", "Our DFT code, r²SCAN single point, 4 runs: from 38 s (40 atoms, 4 k-points, cell with vacuum) to 1.9 min (20 atoms, 108 k-points) on 4 vCPUs (AMD EPYC), summing to 5.4 min.", "Our DFT code, r²SCAN relaxation in a fixed cell, 13 runs (cell with vacuum): from 28 s (40 atoms, 9 k-points, 5 steps) to 12 min (100 atoms, 15 k-points, 7 steps) on 16 vCPUs, summing to 50 min.", "Our DFT code, HSE06 single point with band energies (20 atoms, 32 k-points, bands at 1 k-point): 3.0 min on 16 vCPUs (AMD EPYC).", "Our DFT code, r²SCAN single point with band energies, 2 runs (20 atoms, bands at 1 k-point): 20 s (32 k-points) and 28 s (4×4×4 k-mesh) on 4 vCPUs (AMD EPYC).", "Our DFT code, r²SCAN single point with band energies, 4 runs (cell with vacuum): from 3.3 min (60 atoms, 16 k-points, bands at 20 k-points) to 19 min (100 atoms, 36 k-points, bands at 12 k-points) on 16 vCPUs, summing to 37 min.", "Our DFT code, HSE06 single point, 3 runs (cell with vacuum): from 99 min (60 atoms, 6 k-points) to 4.3 h (60 atoms, 9 k-points) on 32 vCPUs (Intel Xeon), summing to 8.5 h.", "Our DFT code, HSE06 single point (40 atoms, 4 k-points, cell with vacuum): 42 min on 16 vCPUs (AMD EPYC).", "Our DFT code, HSE06 single point, unfinished (60 atoms, 9 k-points, cell with vacuum): 5.0 h on 32 vCPUs (Intel Xeon).", "Together these used 510 vCPU-hours.", "These runs were for 8 cuts of its faces together."]}}